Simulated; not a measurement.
{"formula": "Cs4CaNi3F12", "space_group": "R-3m", "property": "electric field gradients and quadrupole couplings", "method": {"name": "r²SCAN+U (U = 2.4 eV on Ni)", "program": "our DFT code", "known_error": "In our tests on 74 crystals, none a known magnet or with a U, 83 quadrupole couplings lay typically 10% from the measured ones, but small ones can be far off, and in four salts with nearly degenerate d orbitals Fe's Mössbauer splittings were mostly 1.6 to 3 times too large."}, "notes": ["The gradients are for atoms at rest. Vzz is the tensor's principal value of largest size. A coupling is the size of eQVzz/h, for the isotope's tabulated quadrupole moment Q (Stone, IAEA, INDC(NDS)-0833, 2021). A site's number counts its element's sites in the structure's order.", "The gradients are those of the magnetic state, whose order, uneven filling of the orbitals or slight distortion can give a site a gradient or an asymmetry that the structure's symmetry forbids. Where it makes a site's atoms differ, the largest is given. An NQR line leaves out the hyperfine field of that order, which would split it.", "The remaining notes are on the crystal's structure and ground state.", "In our tests on five chlorides and bromides, the gap in r²SCAN with a U was up to 1.5 eV too narrow. We have tested no fluoride, whose gap may be several eV too narrow.", "r²SCAN+U can choose the wrong magnetic order, or give one to a crystal that really has none."], "caution": "Some of these results are doubtful; see the notes after them.", "structure": {"cell": {"a": 6.222, "c": 30.075}, "sites": [["Cs", "6c", 0, 0, 0.1307], ["Cs", "6c", 0, 0, 0.285], ["Ca", "3a", 0, 0, 0], ["Ni", "3b", 0, 0, 0.5], ["Ni", "6c", 0, 0, 0.4102], ["F", "18h", 0.1414, 0.8586, 0.4564], ["F", "18h", 0.1583, 0.8417, 0.6248]], "relaxed_in": "r²SCAN+U (U = 2.4 eV on Ni)", "starting_structure": "a calculated one from the Materials Cloud three-dimensional crystals database, as copied in the data set Massive Atomic Diversity"}, "values": {"sites": {"Cs1": {"Vzz_1e21_V_per_m2": 3.78, "asymmetry": 0.0, "isotope": "133Cs", "quadrupole_coupling_size_MHz": 0.313, "highest_NQR_line_MHz": 0.067}, "Cs2": {"Vzz_1e21_V_per_m2": 0.51, "asymmetry": 0.0, "isotope": "133Cs", "quadrupole_coupling_size_MHz": 0.043, "highest_NQR_line_MHz": 0.009}, "Ca": {"Vzz_1e21_V_per_m2": 0.99, "asymmetry": 0.0, "Vzz_axis": "along c", "isotope": "43Ca", "quadrupole_coupling_size_MHz": 0.976, "highest_NQR_line_MHz": 0.209}, "Ni1": {"Vzz_1e21_V_per_m2": -0.19, "asymmetry": 0.0, "isotope": "61Ni", "quadrupole_coupling_size_MHz": 0.745, "highest_NQR_line_MHz": 0.373}, "Ni2": {"Vzz_1e21_V_per_m2": -0.078, "asymmetry": 0.0, "isotope": "61Ni", "quadrupole_coupling_size_MHz": 0.305, "highest_NQR_line_MHz": 0.153}, "F1": {"Vzz_1e21_V_per_m2": -5.86, "asymmetry": 0.16}, "F2": {"Vzz_1e21_V_per_m2": 6.89, "asymmetry": 0.03}}}, "ground_state": {"method": "r²SCAN+U", "program": "our DFT code", "energy_above_hull_meV_per_atom": 0, "magnetic_order": "ferromagnetic", "kind_of_order_is_decided_in_this_method": false}, "notes_on_the_results": {"notes": ["The gradient at Ni1 and Ni2 is less sure than the known error says. In our repeats of gradients over 0.3 × 10²¹ V/m² that passed our other checks, our DFT code's and VASP's sizes differed by over a quarter at 17 of 48 sites of Ni and 12 of 44 of Ir, against 4% of all others.", "The remaining notes are on the crystal's structure and ground state.", "The magnetic order is undecided, since the lowest states are too close to rank with confidence."]}, "run_times": {"this_property": ["Our DFT code, r²SCAN+U single point with electric field gradients (20 atoms, 200 k-points, spin-polarised): 27 s on 16 vCPUs (AMD EPYC)."]}}